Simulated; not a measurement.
{"formula": "TaNbGa2", "space_group": "Pmc2_1", "property": "optical response and colour of a metal", "method": {"name": "r²SCAN", "program": "dft", "known_error": "In our tests on 21 metals, its reflectance near 633 nm missed the measured one by 4 percentage points in the median, but by 19 to 28 in copper, TiN and AuAl₂, and in an earlier test by 38 in VN."}, "notes": ["The spectrum is that of independent particles, without local fields or spin–orbit coupling. The free electrons' damping isn't calculated, but taken as 0.1 eV. The transitions between bands are smeared by 0.1 eV, and their lifetimes, which would smooth peaks and dips, are left out.", "A reflectance is a flat surface's at normal incidence, and the colour is that of its mirror reflection in daylight. They and ε are means over polarisations. The film is free-standing and has that mean ε, and the sunlight is AM1.5G. The sphere is far smaller than the wavelength, and a value for a range is a mean over photon energy.", "The lowest plasmon is taken as the first energy at which ε₁ rises through zero with an ε₂ under 2, or under 5 if that zero is sharp. The strongest peak of energy loss can lie far higher. Over 8 eV ε₁ often grazes zero, so the plasmon can be many eV wide, and another zero could have counted. Its energy hasn't been tested against measurement."], "values": {"unscreened_plasma_energy_of_free_electrons_eV": 2.78, "least_unscreened_plasma_energy_over_polarisations_eV": 2.37, "polarisation_of_plasmon_and_onset": "along b", "lowest_plasmon_eV": 18.27, "interband_onset_eV": null, "reflectance_percent": {"450 nm": 48, "550 nm": 49, "633 nm": 51, "650 nm": 52}, "permittivity_at_633_nm": {"ε1": 4.1, "ε2": 21}, "interband_ε2": {"0.5 eV": 62, "0.75 eV": 45, "1 eV": 33, "1.25 eV": 28, "1.5 eV": 25, "2 eV": 20, "3 eV": 15, "5 eV": 8.1}, "colour_CIELAB": {"L*": 76, "a*": 1, "b*": 1, "C*": 2}, "sunlight_absorbed_by_an_opaque_piece_percent": 46, "daylight_through_a_10_nm_film_percent": 24, "width_of_hyperbolic_range_eV": 0.0, "absorption_of_a_small_sphere_in_water_um2_per_um3": {"400 to 700 nm": 13, "700 to 1350 nm": 4.9}, "mean_interband_ε2_from_800_to_2500_nm": 37}, "structure": {"cell": {"a": 3.73, "b": 5.237, "c": 6.71}, "sites": [["Ta", "2a", 0, 0.1292, 0], ["Nb", "2b", 0.5, 0.3699, 0.3334], ["Ga", "2a", 0, 0.3901, 0.6177], ["Ga", "2b", 0.5, 0.1106, 0.7154]], "relaxed_in": "r²SCAN", "starting_structure": "a calculated one from the Alexandria database"}, "ground_state": {"method": "r²SCAN", "program": "dft", "energy_above_hull_meV_per_atom": 70, "magnetic_order": "none"}, "notes_on_the_results": {"notes": ["The free electrons' plasma energy is 2.78 eV (2.4 along a, 3.0 along b and 2.9 along c). The plasmon is given for light polarised along b, where the crystal conducts best. That polarisation's ε₁ first rises through zero at 0.96 eV, but with an ε₂ of 32 that is too damped to count as a plasmon. The lowest zero that is sharp, or has little loss, is the plasmon at 18.27 eV.", "Up to 8 eV, the mean ε₂ of the transitions between bands has a local peak of 13 at 6.8 eV. For light polarised along b, the ε₂ of the transitions between bands is already over 1 at 0.3 eV, the lowest energy that is looked at, so no onset is given. A clear window, in which it stays under 1 just above the plasmon, is looked for only where the plasmon lies under 5 eV.", "At 633 nm, depending on the polarisation, it reflects 48% along a, 52% along b and 54% along c, a contrast of 7 points by the unrounded values.", "The absorption of a small sphere of it in water has no strong, clear peak between 0.5 and 5 eV, but rises to 53 μm² per μm³ by 5 eV. The sphere's plasmon needs ε₁ near −3.5 and a small ε₂.", "From 4.07 eV to 4.99 eV, ε₁ is negative for one polarisation and positive for another, and that is the widest of several such stretches. But to count as hyperbolic it has to be larger in size than ε₂ in both, and no such range is 0.05 eV wide. Within that stretch it comes nearest at 4.80 eV, where ε is −2.8 + 11i along a, −0.06 + 8.2i along b and 2.2 + 8.1i along c."]}, "run_times": {"this_property": ["r²SCAN single point with independent-particle optics (8 atoms, 450 k-points, 225-point k-mesh for the optics, 113 bands, k·p interpolation between the k-points): 62 s on 4 vCPUs (AMD EPYC)."]}}